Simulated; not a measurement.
{"fragment": "PH2", "formula": "PH2", "face": "Ru(0001)", "about": "Part of a network of reactions for the thermal atomic layer deposition of Ru on itself. The slab was cut from the crystal at rev-vdW-DF2's lattice (a = 2.711, c = 4.276 Å), and is 6.4 Å thick, with its lowest 50% of atoms held. In rev-vdW-DF2's tests of this slab with Cl, CO and an adatom, a finer k-mesh than the energies' moved an energy of adsorption by up to 0.01 eV (0.5%), a wider cell (where the site was the same) by 0.01 eV (0.6%), and more held layers by 0.07 eV (3.3%), where the percentages are of those energies' mean size.", "method": "Plane-wave PAW DFT. rev-vdW-DF2 made the structures and vibrations, from starts that learned potentials proposed, and r²SCAN+rVV10, optB88-vdW and RPBE are single points on those structures. optB88-vdW is close kin to rev-vdW-DF2, so their agreement shows little, and RPBE has no dispersion, so it binds large fragments too weakly. A star marks what is adsorbed. Each fragment is alone in its cell on a clean face, where a film that grows is crowded and rough. Energies are electronic, with no zero-point energy unless they say so. The slab is Ru64, with its lowest 32 atoms held, in a cell of 1.02 nm² by 22.5 Å, with a dipole correction. Its k-mesh is 2×2 shifted for structures and 3×3 shifted for energies, which are extrapolated from a Gaussian smearing of 0.2 eV. Each energy had a search for lower electronic states. rev-vdW-DF2's also tested for a magnet, and the other methods have spin only where it found one. Free molecules and solids were relaxed in rev-vdW-DF2 too, in cells and meshes of their own, and each method has one cutoff for them and the slab. Atoms count as bonded within 1.22 times the sum of their covalent radii plus 0.1 Å, and hollows of different stacking aren't told apart. Wavenumbers are with the slab held still, so by the reduced mass the stretch of a bond to one of its atoms is too low, by up to about half where that atom is much the lighter.", "search": "The learned potential PET-MAD relaxed 32 starts, which were made by docking it at random sites. It then tried 16 changes to the lowest. Another learned potential relaxed 96 more starts. DFT relaxed 3 of the proposed structures.", "known_errors": ["Against 9 binding energies of H, O and small molecules on Ru, Rh and Ir, derived from measurements, the mean absolute error was 0.33 eV (29% of the mean size) in rev-vdW-DF2, 0.49 (43%) in r²SCAN+rVV10, 0.33 (29%) in optB88-vdW and 0.29 (25%) in RPBE. In rev-vdW-DF2, all of them were too strong. RPBE's error is mostly that of NH₃ and two alkanes, which it binds too weakly or not at all. In rev-vdW-DF2, 7 differences between them of over 0.2 eV (0.61 on average) were 25% off, and 100% had the right sign. So rev-vdW-DF2 missed our pass mark (0.2 eV and 25%, with differences under 50% off and 85% right in sign). Trends between faces are barely tested. No measured case had a halogen, a precursor or a large ligand, or was on Mo or a compound.", "A random 75 early fragments were searched again, about three times as hard and from another seed. In rev-vdW-DF2 that found a state over 0.1 eV lower (3% of a mean formation energy) in 6 of them, by at most 0.8 eV. The larger ones among them had had about 50 to 65 starts on PET-MAD, where later ones have 112."], "first_starts_that_became_something_else_on_PET-MAD": {"2 H* + P*": 14, "PH* + H*": 8}, "formation_energy_eV": {"reaction": "PH3(g) → PH2* + 0.5 H2(g)", "rev-vdW-DF2": -2.22, "r²SCAN+rVV10": -2.48, "optB88-vdW": -2.03, "RPBE": -1.55, "range": "0.93 eV, 45% of their mean size (0.45 eV without RPBE)", "signs": "agree"}, "in_rev-vdW-DF2": {"bonded": "P to 3 Ru; H to 1 Ru (×2)", "bonds_to_the_slab_Å": {"P1–Ru(s)": [2.31, 2.45, 2.46], "H2–Ru(s)": [1.75], "H3–Ru(s)": [1.75]}, "own_bonds_Å": {"P1–H2": 1.67, "P1–H3": 1.68}, "bader_charge_e": -0.16, "bader_charges_e": {"P1": 0.18, "H2": -0.17, "H3": -0.17}, "work_function_eV": {"clean": 5.3, "with_it": 5.18}, "d_band_centre_of_the_bonded_atoms_when_clean_eV": -1.46, "largest_move_of_a_slab_atom_Å": 0.06, "wavenumbers_cm-1": "146 177 294 390 499 648 738 1472 1493", "poses_and_their_eV_above_it_on_the_structures_mesh": [["P to 3 Ru; H to 1 Ru (×2)", 0.0], ["P to 2 Ru", 0.2]], "structure_Å": "P1 0.00 0.00 1.86; H2 -0.34 -1.63 1.80; H3 -1.59 0.52 1.79; Ru(s) -1.51 0.70 0.05; Ru(s) -0.14 -1.67 0.05; Ru(s) 1.24 0.70 0.04"}, "run_times": ["a search for a fragment's poses with the learned potential PET-MAD (67 atoms): 177 s on 16 vCPUs (AMD EPYC).", "relaxations with a learned potential, and not DFT (67 atoms): 32 s on one shared H100.", "rev-vdW-DF2 relaxation of a slab, 4 runs (64 to 67 atoms): 29 to 105 s each on 16 vCPUs (AMD EPYC).", "rev-vdW-DF2 single point on a slab, with a search for lower electronic states, 3 runs (64 to 67 atoms): 16 to 344 s each on 16 vCPUs (AMD EPYC).", "r²SCAN+rVV10 single point on a slab, with a search for lower electronic states, 2 runs (64 to 67 atoms): 130 to 240 s each on 16 vCPUs (AMD EPYC).", "optB88-vdW single point on a slab, with a search for lower electronic states, 2 runs (64 to 67 atoms): 32 to 66 s each on 16 vCPUs (AMD EPYC).", "RPBE single point on a slab, with a search for lower electronic states, 2 runs (64 to 67 atoms): 24 to 43 s each on 16 vCPUs (AMD EPYC).", "rev-vdW-DF2 force constants of an adsorbate by finite differences in the DFT code (67 atoms): 218 s on 16 vCPUs (AMD EPYC)."]}